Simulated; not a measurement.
{"formula": "Nb2Pd8Ga", "space_group": "Immm", "property": "plasma frequency and Fermi velocity", "method": {"name": "r²SCAN", "program": "The DFT code and BoltzTraP2 26.3.1", "known_error": "In our tests on 28 metals, its plasma frequencies missed the measured ones by 13% in the median and were mostly too high, most of all in the magnets Fe and FeSn, at 1.7 and 2.6 times the measured."}, "notes": ["BoltzTraP2 interpolated the bands from 503 irreducible k-points. The sums over the Fermi surface are at 300 K, without spin–orbit coupling. The plasma frequency is Drude's, unscreened. All electrons are taken to have one mean free path λ, which isn't calculated. Correlations that make electrons heavier are left out."], "structure": {"cell": {"a": 4.528, "b": 5.677, "c": 13.367}, "sites": [["Nb", "4i", 0, 0, 0.1895], ["Pd", "4g", 0, 0.2425, 0], ["Pd", "4j", 0.5, 0, 0.3171], ["Pd", "8l", 0, 0.2641, 0.3612], ["Ga", "2c", 0.5, 0.5, 0]], "relaxed_in": "r²SCAN", "starting_structure": "a calculated one from the Alexandria database"}, "values": {"plasma_frequency_eV": 2.99, "rms_fermi_velocity_1e5_m_per_s": 3.55, "resistivity_times_mean_free_path_1e-16_ohm_m2": 22.2, "lowest_plasma_frequency_eV": 1.66, "highest_plasma_frequency_eV": 3.72, "resistivity_times_mean_free_path_along_best_axis_1e-16_ohm_m2": 14.8, "resistivity_times_mean_free_path_along_worst_axis_1e-16_ohm_m2": 72.4}, "ground_state": {"method": "r²SCAN", "program": "dft", "energy_above_hull_meV_per_atom": 85, "magnetic_order": "none"}, "notes_on_the_results": {"notes": ["The plasma frequency is 3.72 eV along b, 3.20 along a and 1.66 along c, with a root mean square of 2.99. On their own k-mesh, these sums have 0.42 states per eV and atom at the Fermi level.", "The resistivity times λ is 14.8 × 10⁻¹⁶ Ω m² along b, 18.6 along a and 72.4 along c, with a harmonic mean of 22.2."]}, "run_times": {"this_property": ["r²SCAN single point with band energies, 5 runs (11 atoms, 240 k-points): from 12 s (bands at 503 k-points) to 36 s (bands at 210 k-points) on 16 vCPUs (Intel Xeon), summing to 2.0 min.", "BoltzTraP2, band interpolation and Boltzmann transport, 3 runs (11 atoms, 5 bands): from 4 s (79 irreducible k-points) to 4 s (503 irreducible k-points) on 4 vCPUs (AMD EPYC), summing to 12 s.", "Together these used 33 vCPU-minutes."]}}